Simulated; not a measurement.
{"formula": "Li2YReN4", "space_group": "C2", "property": "refractive index and optical absorption", "method": {"name": "r²SCAN by independent particles, moved to HSE06's gap, without excitons, local fields, phonons or spin–orbit coupling", "program": "dft", "known_error": "In our tests on 54 crystals with direct gaps over 1.2 eV, it missed the refractive index measured below the gap by 3% on average, while Abbe numbers were about a quarter too high, and absorption near the edge was often only half the measured."}, "notes": ["If p, d or f levels of Re form a band edge, spin–orbit coupling mixes them, which can brighten a weak or forbidden transition, though not one that parity forbids.", "The onsets share the error of HSE06's gap. In our tests on 150 semiconductors to which it gave 1 to 4 eV, HSE06 missed the measured gap by 0.3 eV on average, and was up to about 1 eV too narrow in ionic ones.", "Coordinates of k are in the reciprocal axes of the conventional cell.", "The remaining notes are on the crystal's structure and ground state.", "The gap in r²SCAN is typically 20 to 30% too narrow, by our tests."], "structure": {"cell": {"a": 10.975, "b": 6.926, "c": 7.801, "beta": 130.34}, "sites": [["Li", "4c", 0.0555, 0, 0.3168], ["Li", "4c", 0.2482, 0.759, 0.8201], ["Y", "4c", 0.0501, 0.5025, 0.3131], ["Re", "4c", 0.2429, 0.25, 0.8318], ["N", "4c", 0.0828, 0.2274, 0.8384], ["N", "4c", 0.0831, 0.7705, 0.875], ["N", "4c", 0.1991, 0.4798, 0.6871], ["N", "4c", 0.2466, 0.0384, 0.6937]], "relaxed_in": "r²SCAN", "starting_structure": "a calculated one from the Alexandria database"}, "values": {"refractive_index_at_long_wavelengths": 2.33, "electronic_permittivity": 5.44, "refractive_index_at_589_nm": 2.46, "refractive_index_at_589_nm_by_polarisation": {"along b": 2.42, "at 18° from a": 2.45, "at 58° from c": 2.51}, "birefringence_at_long_wavelengths": 0.074, "birefringence_at_589_nm": 0.091, "abbe_number": 14, "onset_of_direct_absorption_at_1_per_μm_eV": 3.61, "onset_above_band_gap_eV": 0.25, "onset_of_direct_absorption_at_10_per_μm_eV": 3.68, "direct_absorption_at_589_nm_per_μm": 0, "efficiency_of_an_ideal_solar_cell_0.5_μm_thick_by_direct_absorption_percent": 0.8}, "ground_state": {"method": "r²SCAN", "program": "dft", "energy_above_hull_meV_per_atom": 80, "magnetic_order": "none"}, "notes_on_the_results": {"notes": ["Every transition is moved up by 0.72 eV, which makes the least direct gap 3.61 eV, as in HSE06. The band gap in HSE06 is 3.36 eV, and without phonons nothing is absorbed between the two.", "The transition across r²SCAN's least direct gap, at a point near k = (0.44, 0, −0.51), is weak: its Kane energy 2|p|²/m is 0.58 eV, as a mean over polarisations. The first transition at that point whose mean Kane energy is 1 eV or more lies 1.24 eV higher. But absorption is strong just above that gap, so the transition across the least direct gap doesn't describe the edge.", "The polarisations' onsets lie close together: their spread, from where one reaches 1 per μm to where all do, is 0.07 eV.", "Up to 11 eV, the mean ε₂, smoothed by 0.1 eV, has peaks of 7.2 at 4.8 eV, 5.4 at 6.5 eV and 7.0 at 8.2 eV."]}, "run_times": {"this_property": ["HSE06 single point with band energies (16 atoms, 45 k-points, bands at 8 k-points): 34 s on 16 vCPUs (Intel Xeon).", "r²SCAN single point with independent-particle optics (16 atoms, 72 k-points, 36-point k-mesh for the optics, 121 bands, k·p interpolation between the k-points): 97 s on 4 vCPUs (Intel Xeon).", "r²SCAN single point with independent-particle optics (16 atoms, 72 k-points, 1 k-point for the optics, 46 empty bands): 46 s on 4 vCPUs (Intel Xeon).", "Together these used 19 vCPU-minutes."]}}